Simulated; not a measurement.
{"material": "amorphous SiO₂/largely crystalline HfO₂ with an oxide layer of 50% Ca and 50% Sr", "family": "dipole layers between amorphous silica and largely crystalline hafnia", "design": {"dopant": "Sr", "codopant": "Ca", "share": 50}, "added_cations_1e14_per_cm2": {"Ca": 3.63, "Sr": 3.63}, "method": "Learned potentials made this structure. NEP89 quenched the two films, and PET-MAD relaxed them, and then, with every mass set to 25 u, melted the middle of the stack at 5000 K, held it at 3200 K for 4.5 ps, cooled it to 1400 K in 9 ps and then to 100 K, and relaxed it. r²SCAN at 500 eV (PAW, Γ point, dipole correction) then relaxed it for up to 12 steps, towards 0.12 eV/Å. Atoms tagged 0 stayed where the potentials put them, and those tagged 2 moved as one body. The undoped stacks' and crystalline oxides' values were calculated beforehand in the DFT code, with the same PAW files. A threshold shift is the vacuum step of a blank, which is the same stack with a layer of HfO₂, less this stack's.", "check_against_measurements": "This method missed its check: for six elements, differences between mean shifts were 0.32 V off, where 0.25 was allowed and predicting no change gives 0.44. That supports a large change's direction, and not its size. The other quantities are unchecked. No measured shift was compared for Ca. Measured with Sr alone, in other stacks: the most negative of five caps of unknown dose (Kirsch et al., Applied Physics Letters, 2008), whose shifts were 0.25 to 0.6 V in size (Sivasubramani et al., VLSI Symposium 2007).", "limits": "There is no silicon channel, gate metal or fixed charge, and the layer was put at the interface by hand. The potentials have no explicit long-range electrostatics. PET-MAD's energies favour large dipoles more than r²SCAN's do, so it probably exaggerates differences between layers. The slab's free faces can set its gap. The melt's height is fixed by an assumed volume for each oxide, which the added thickness mostly repeats.", "note": "This is one small glass. Its step scatters from glass to glass by 0.6 to 1.2 V, depending on the layer, so only the mean of many is a prediction. A state's shares are as the DFT code divides it among the atoms, and another division would give other shares.", "zero_of_the_shifts": "The blank only adds HfO₂ to HfO₂, which should shift nothing, yet its vacuum step lies 0.26 ± 0.05 V from that of the stack with no layer, for an unknown cause. So the zero of these shifts is unsure by about that much, and those from the blank were mostly more negative than the measured ones.", "threshold_shift_of_all_cells_V": {"mean": -1.178, "standard_error": 0.075, "cells": 127, "mean_from_the_stack_with_no_layer": -0.917}, "r2SCAN": {"vacuum_step_hafnia_less_silica_eV": -0.678, "slab_gap_eV": 3.424, "highest_filled_state_shares": {"Si": 0.0, "O": 0.94, "Hf": 0.06, "Sr": 0.0, "Ca": 0.0}, "lowest_empty_state_shares": {"Si": 0.0, "O": 0.42, "Hf": 0.58, "Sr": 0.0, "Ca": 0.0}, "threshold_shift_V": -0.483, "largest_force_left_eV_per_angstrom": 0.115, "dopants": {"Ca": {"effective_coordination_number": 5.3, "oxygen_bond_angstrom": 2.361, "share_of_its_oxygens_on_Si": 0.43, "share_of_its_oxygens_on_Hf": 0.67}, "Sr": {"effective_coordination_number": 5.76, "oxygen_bond_angstrom": 2.553, "share_of_its_oxygens_on_Si": 0.57, "share_of_its_oxygens_on_Hf": 0.61}}, "Si_O_Si_bridges": 43, "oxygens_on_one_Si": 10, "O_O_bonds": 0}, "structure_from_the_learned_potentials": {"cell_angstrom": [10.5, 10.5, 29.0], "elements": "Si Si O O Si O Si O Si Si O O O O O O Si O O Si O O Si O O O O O Si O O O O Si O O Si Si O O Si O Si Si O O Si Si O O O O O O Si O O O O O O O Si O O Si O Si Si O O Si O O O O O O Hf O Hf O O O Hf O O O O O O O Hf O O Hf O O O Hf O Hf Hf Hf Hf O Hf O Hf Hf O Hf O O O O O Hf O O Hf Hf O O Hf Hf O O O O O O O O O Hf Hf O O O Hf O Hf Hf O O O Sr Ca O O Ca O Sr Sr O Ca Sr Ca O", "tags": "0101000011100001110111100100111111100110000111000101011000111001111011102221111221112111112212221111212212212112212121122121211112111222112111121111111111111111", "positions_angstrom": [[4.026, 0.804, 6.031], [9.504, 3.704, 10.531], [7.85, 9.579, 5.185], [7.627, 6.418, 9.857], [6.425, 9.243, 5.943], [7.815, 1.216, 8.399], [9.622, 6.257, 5.86], [5.628, 2.714, 8.678], [4.57, 7.978, 10.69], [2.269, 2.796, 10.493], [9.288, 5.031, 11.485], [0.784, 2.546, 5.34], [5.471, 4.987, 5.391], [0.204, 5.222, 5.16], [9.85, 6.064, 7.479], [5.211, 7.591, 9.195], [6.919, 2.078, 9.462], [1.82, 10.15, 9.611], [6.724, 6.075, 7.452], [6.273, 6.368, 8.973], [10.069, 4.29, 9.19], [3.814, 3.426, 10.228], [0.765, 6.792, 13.465], [9.876, 7.841, 5.513], [8.093, 5.905, 5.351], [4.171, 8.173, 13.31], [2.8, 4.302, 5.279], [1.184, 4.244, 7.353], [8.086, 6.139, 11.399], [6.483, 1.336, 10.785], [1.485, 6.141, 9.3], [2.079, 2.121, 9.013], [3.532, 6.692, 10.93], [4.657, 3.928, 8.958], [5.536, 5.087, 9.645], [3.598, 0.368, 7.564], [8.024, 10.09, 8.308], [2.071, 5.934, 10.822], [6.049, 8.209, 11.414], [4.524, 2.376, 5.875], [1.084, 0.961, 5.643], [5.212, 10.276, 5.559], [9.383, 9.387, 5.755], [0.823, 9.935, 13.702], [0.026, 2.542, 10.998], [2.679, 1.468, 11.429], [1.238, 4.073, 5.741], [2.177, 0.593, 8.353], [4.113, 4.438, 7.532], [7.634, 9.951, 12.538], [6.049, 7.687, 5.544], [1.134, 6.684, 11.908], [2.629, 0.649, 5.163], [8.093, 9.527, 9.876], [7.54, 8.919, 11.325], [6.734, 9.429, 7.545], [9.28, 9.691, 7.36], [1.032, 0.646, 7.231], [7.989, 3.202, 10.078], [1.864, 4.316, 11.147], [3.846, 9.422, 10.838], [10.432, 10.447, 5.062], [4.257, 4.004, 5.975], [10.131, 0.53, 13.601], [4.532, 6.342, 15.161], [2.53, 10.343, 11.085], [1.619, 9.803, 12.281], [0.467, 5.274, 8.373], [3.52, 7.507, 14.567], [8.515, 7.665, 11.828], [1.693, 10.42, 14.991], [6.55, 6.152, 5.858], [5.457, 9.73, 23.126], [7.923, 8.311, 21.784], [2.907, 9.854, 23.239], [7.873, 9.503, 15.563], [1.525, 4.386, 17.367], [0.12, 1.205, 21.183], [2.794, 2.879, 17.926], [10.43, 9.882, 23.282], [9.759, 1.308, 22.93], [6.424, 10.029, 19.469], [0.202, 8.202, 21.244], [6.45, 1.023, 17.242], [9.526, 4.645, 22.797], [7.055, 5.559, 12.497], [8.154, 2.793, 12.874], [10.114, 5.798, 14.017], [9.588, 5.646, 17.374], [0.257, 4.686, 21.156], [3.018, 6.512, 23.167], [7.947, 4.459, 21.613], [5.359, 1.312, 18.976], [0.522, 2.97, 23.076], [8.392, 6.337, 23.257], [6.678, 9.916, 21.556], [8.968, 8.379, 18.06], [4.047, 2.958, 19.486], [5.366, 4.855, 21.171], [8.337, 4.397, 14.08], [5.486, 1.255, 21.321], [5.092, 7.999, 19.024], [4.162, 8.194, 22.678], [1.852, 2.966, 21.55], [7.984, 6.534, 18.248], [2.675, 8.221, 21.264], [1.563, 9.917, 21.633], [1.418, 6.497, 19.378], [4.214, 1.008, 22.93], [0.073, 1.348, 19.006], [1.087, 8.399, 17.289], [9.584, 7.986, 22.834], [0.332, 6.397, 23.138], [5.336, 8.268, 21.031], [2.752, 4.759, 21.323], [1.28, 1.375, 17.339], [5.739, 1.698, 23.938], [5.352, 4.547, 19.136], [4.248, 6.257, 18.659], [8.609, 2.917, 23.638], [6.888, 6.286, 21.74], [0.124, 4.786, 18.929], [7.998, 0.827, 22.208], [1.472, 2.907, 19.524], [4.281, 4.895, 22.832], [5.749, 4.98, 15.878], [6.498, 7.994, 17.584], [6.542, 2.848, 19.229], [6.798, 4.909, 17.634], [3.438, 2.972, 23.001], [3.767, 1.09, 17.592], [7.483, 5.985, 15.266], [6.321, 3.661, 14.578], [5.51, 6.724, 23.114], [2.692, 1.103, 21.409], [1.645, 6.421, 21.569], [7.552, 9.865, 17.469], [3.631, 9.128, 18.449], [5.97, 4.25, 23.618], [4.351, 4.04, 17.121], [2.478, 9.918, 16.989], [6.63, 6.412, 19.729], [0.187, 8.101, 19.089], [6.799, 2.764, 22.699], [2.103, 6.632, 14.412], [0.984, 9.967, 19.536], [0.286, 8.357, 13.834], [5.872, 3.378, 12.071], [7.986, 0.992, 14.416], [9.337, 6.438, 19.732], [9.003, 3.042, 15.4], [2.56, 6.439, 17.216], [9.053, 0.62, 17.987], [9.547, 7.59, 15.75], [6.494, 7.932, 13.98], [3.356, 8.467, 15.869], [7.962, 2.793, 17.466], [0.706, 2.299, 15.095], [8.895, 1.091, 11.565], [9.542, 3.109, 18.926]]}, "structure_after_r2SCAN": {"cell_angstrom": [10.5, 10.5, 29.0], "elements": "Si Si O O Si O Si O Si Si O O O O O O Si O O Si O O Si O O O O O Si O O O O Si O O Si Si O O Si O Si Si O O Si Si O O O O O O Si O O O O O O O Si O O Si O Si Si O O Si O O O O O O Hf O Hf O O O Hf O O O O O O O Hf O O Hf O O O Hf O Hf Hf Hf Hf O Hf O Hf Hf O Hf O O O O O Hf O O Hf Hf O O Hf Hf O O O O O O O O O Hf Hf O O O Hf O Hf Hf O O O Sr Ca O O Ca O Sr Sr O Ca Sr Ca O", "tags": "0101000011100001110111100100111111100110000111000101011000111001111011102221111221112111112212221111212212212112212121122121211112111222112111121111111111111111", "positions_angstrom": [[4.026, 0.804, 6.031], [9.498, 3.666, 10.492], [7.85, 9.579, 5.185], [7.576, 6.362, 9.881], [6.425, 9.243, 5.943], [7.815, 1.216, 8.399], [9.622, 6.257, 5.86], [5.628, 2.714, 8.678], [4.525, 7.932, 10.681], [2.237, 2.752, 10.493], [9.285, 4.99, 11.426], [0.784, 2.546, 5.34], [5.471, 4.987, 5.391], [0.204, 5.222, 5.16], [9.85, 6.064, 7.479], [5.179, 7.576, 9.185], [6.909, 2.062, 9.459], [1.823, 10.123, 9.599], [6.724, 6.075, 7.452], [6.24, 6.343, 8.974], [10.076, 4.246, 9.151], [3.797, 3.353, 10.226], [0.616, 6.612, 13.446], [9.876, 7.841, 5.513], [8.093, 5.905, 5.351], [4.101, 7.802, 13.396], [2.8, 4.302, 5.279], [1.184, 4.244, 7.353], [8.051, 6.046, 11.416], [6.464, 1.283, 10.754], [1.46, 6.144, 9.302], [2.044, 2.105, 9.007], [3.48, 6.66, 10.909], [4.629, 3.901, 8.966], [5.475, 5.081, 9.646], [3.598, 0.368, 7.564], [8.024, 10.09, 8.308], [2.029, 5.898, 10.821], [5.989, 8.143, 11.433], [4.524, 2.376, 5.875], [1.084, 0.961, 5.643], [5.212, 10.276, 5.559], [9.383, 9.387, 5.755], [0.744, 9.748, 13.724], [0.01, 2.501, 10.975], [2.613, 1.418, 11.433], [1.238, 4.073, 5.741], [2.177, 0.593, 8.353], [4.113, 4.438, 7.532], [7.578, 9.896, 12.519], [6.049, 7.687, 5.544], [1.054, 6.594, 11.902], [2.629, 0.649, 5.163], [8.06, 9.472, 9.87], [7.488, 8.848, 11.326], [6.734, 9.429, 7.545], [9.28, 9.691, 7.36], [1.032, 0.646, 7.231], [7.973, 3.177, 10.078], [1.845, 4.278, 11.107], [3.801, 9.368, 10.909], [10.432, 10.447, 5.062], [4.257, 4.004, 5.975], [10.055, 0.35, 13.646], [4.28, 5.914, 15.237], [2.472, 10.29, 11.105], [1.553, 9.727, 12.295], [0.467, 5.274, 8.373], [3.373, 7.15, 14.62], [8.438, 7.583, 11.857], [1.59, 10.14, 15.052], [6.55, 6.152, 5.858], [5.195, 9.22, 23.164], [7.66, 7.801, 21.822], [2.645, 9.344, 23.278], [7.705, 9.17, 15.58], [1.332, 3.872, 17.351], [-0.151, 0.729, 21.212], [2.616, 2.402, 17.993], [10.168, 9.372, 23.321], [9.496, 0.797, 22.968], [6.19, 9.529, 19.512], [-0.064, 7.684, 21.273], [6.202, 0.562, 17.316], [9.263, 4.135, 22.835], [7.044, 5.426, 12.525], [8.097, 2.651, 12.899], [9.929, 5.634, 13.976], [9.487, 5.307, 17.372], [-0.005, 4.188, 21.18], [2.756, 6.002, 23.205], [7.684, 3.949, 21.651], [5.148, 0.839, 19.068], [0.26, 2.46, 23.114], [8.129, 5.827, 23.296], [6.416, 9.406, 21.595], [8.743, 7.948, 18.109], [3.845, 2.514, 19.548], [5.112, 4.375, 21.2], [8.206, 4.16, 14.192], [5.224, 0.745, 21.359], [4.89, 7.513, 19.052], [3.9, 7.684, 22.716], [1.589, 2.456, 21.589], [7.788, 6.078, 18.233], [2.412, 7.711, 21.302], [1.301, 9.407, 21.671], [1.207, 6.005, 19.399], [3.951, 0.497, 22.968], [-0.158, 0.877, 19.055], [0.878, 7.963, 17.324], [9.322, 7.476, 22.873], [0.069, 5.887, 23.177], [5.075, 7.757, 21.067], [2.49, 4.249, 21.361], [1.073, 0.888, 17.425], [5.477, 1.188, 23.976], [5.172, 4.08, 19.172], [4.066, 5.765, 18.629], [8.347, 2.407, 23.677], [6.626, 5.776, 21.778], [-0.084, 4.32, 18.936], [7.735, 0.317, 22.247], [1.253, 2.434, 19.555], [4.019, 4.384, 22.87], [5.554, 4.599, 15.936], [6.279, 7.538, 17.589], [6.34, 2.368, 19.307], [6.639, 4.421, 17.663], [3.176, 2.461, 23.039], [3.561, 0.611, 17.693], [7.288, 5.679, 15.389], [6.161, 3.393, 14.558], [5.248, 6.213, 23.152], [2.43, 0.593, 21.447], [1.383, 5.911, 21.607], [7.313, 9.415, 17.496], [3.408, 8.62, 18.501], [5.708, 3.74, 23.656], [4.198, 3.531, 17.136], [2.276, 9.49, 17.068], [6.424, 5.933, 19.741], [-0.036, 7.608, 19.118], [6.537, 2.254, 22.737], [1.925, 6.342, 14.396], [0.73, 9.475, 19.586], [0.182, 8.178, 13.828], [5.813, 3.233, 12.08], [7.877, 0.681, 14.405], [9.108, 5.931, 19.743], [8.804, 2.762, 15.479], [2.34, 5.995, 17.244], [8.815, 0.161, 18.042], [9.458, 7.336, 15.802], [6.399, 7.608, 13.983], [3.17, 8.101, 15.908], [7.712, 2.308, 17.521], [0.535, 2.035, 15.324], [8.895, 1.028, 11.587], [9.337, 2.656, 18.9]]}, "run_times": ["melt and quench of 2 cells with the learned potential PET-MAD, 64 runs (160 atoms): 1,929 to 5,325 s each on 4 vCPUs (AMD EPYC, Intel Xeon).", "r²SCAN relaxation, 127 runs (160 atoms): 106 to 887 s each on 16 vCPUs (AMD EPYC, Intel Xeon).", "HSE06 single point, 4 runs (160 atoms): 398 to 723 s each on 16 vCPUs (AMD EPYC, Intel Xeon)."]}